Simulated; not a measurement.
{"formula": "In3AlAs4", "space_group": "P-43m", "property": "a dopant's or impurity's charge states, levels and formation energy", "of": {"defect": "Si on In's site"}, "series": ["Guests on In's site in In3AlAs4 (P-43m)", "Si on In's site in different crystals"], "results": {"r²SCAN+rVV10": {"method": {"name": "r²SCAN+rVV10 supercell at one k-point, searched from several starting structures in PBEsol, corrected for its size, and set against HSE06's band edges, with the energies of the states that are stable or nearly so from a larger supercell of 96 atoms at four k-points", "program": "VASP 6.6.1 for the supercells and the alignment of the band edges, and our DFT code for the host's permittivities, gap in HSE06 and competing phases, with our own scripts for the search, the relaxations and the size correction", "known_error": "As it's run here, 16 levels of single donors were 0.12 eV from measured ones on average, or 39% of their mean depth. It gave no value for 4 more, which may be the harder ones. The tests of the method as it's run here weren't blind: the calculation, and our rules for which values count, were refined after results on those cases had been seen, though nothing was fitted to them. With earlier builds and no larger supercell, a blind test missed our pass mark on 20 donors, whose depths were 0.15 eV from measured ones on average (75% of the mean depth). Formation energies were checked only for 8 interstitial 3d metals in Si, and were 0.43 eV (16%) from measured ones on average, and mostly too low.", "formation_energies": "They are VASP's, all lowered by 0.01 eV, which is our DFT code's difference from it on single points at a charge of +1, each with its own elements. That is because VASP's PAW files here are lighter."}, "values": {"host_band_gap_in_HSE06_eV": 1.04, "stable_charges": [1, 0], "transition_levels": [{"charges": "+1/0", "rests_on": "a hydrogen-like model with r²SCAN's band mass", "above_valence_band_eV": 1.03, "below_conduction_band_eV": 0.0, "kind": "shallow donor"}], "formation_energy_with_fermi_level_at_valence_band_top_eV": {"+1": -0.34, "0": 0.7}, "formation_energy_with_fermi_level_in_mid_gap_eV": 0.18, "growth_for_these_energies": {"favours_the_defect": "most", "chemical_potentials_from_elements_at_0_K_eV": {"Si": -0.14, "In": -0.64}, "in_equilibrium_with": ["the phases into which the crystal would decompose, in its place", "solid SiAs (structure by analogy)", "solid InAs from the Materials Project"]}}, "bader_charges": {"method": "Bader's partition of r²SCAN+rVV10's density in our DFT code, on VASP's structures and spins, in units of e. They are usually much smaller than formal charges.", "by_the_cell's_charge": {"+1": {"guest": 1.18, "atom_that_it_replaces": 0.84, "nearest_neighbours": [{"element": "As", "count": 4, "mean_charge": -1.12, "in_the_perfect_crystal": -1.15}]}}}, "second_code": {"method": "Our DFT code repeated the stable states in r²SCAN+rVV10 as single points on VASP's structures and spins, with its own PAW files and its own energies of the elements. It then searched each for a lower electronic state, with the spin free and the atoms held. The structures, the band edges, any change in a larger supercell and any hydrogen-like estimate are taken from the first calculation, so those aren't checked.", "formation_energy_from_the_elements_in_mid_gap": {"VASP_eV": 0.69, "dft_eV": 0.68, "difference_as_percent": -1.0}, "search_by_charge": {"+1": "It found no state more than 0.05 eV lower."}}}, "HSE06": {"method": {"name": "HSE06 supercell at one k-point, with the atoms relaxed from where r²SCAN+rVV10 left them after a search in PBEsol, and corrected for its size, with r²SCAN+rVV10's changes of energy in a larger supercell of 96 atoms at four k-points", "program": "Our DFT code, after the semilocal runs in VASP 6.6.1, with our own scripts for the search, the relaxations and the size correction", "known_error": "As it's run here, 19 levels of single donors were 0.10 eV from measured ones on average, or 32% of their mean depth. It gave no value for 1 more, which may be the harder ones. The tests of the method as it's run here weren't blind: the calculation, and our rules for which values count, were refined after results on those cases had been seen, though nothing was fitted to them. With an earlier build of VASP, no larger supercell and the atoms held, a blind test missed our pass mark on 20 donors, whose depths were 0.13 eV from measured ones on average (59% of the mean depth)."}, "values": {"host_band_gap_eV": 1.04, "stable_charges": [1, 0], "transition_levels": [{"charges": "+1/0", "rests_on": "a hydrogen-like model with r²SCAN's band mass", "above_valence_band_eV": 1.04, "below_conduction_band_eV": 0.0, "kind": "shallow donor"}]}}, "DD-RSH-CAM": {"method": {"name": "DD-RSH-CAM supercell at one k-point, with the atoms relaxed from where r²SCAN+rVV10 left them after a search in PBEsol, and corrected for its size, with r²SCAN+rVV10's changes of energy in a larger supercell of 96 atoms at four k-points", "program": "Our DFT code, after the semilocal runs in VASP 6.6.1, with our own scripts for the search, the relaxations and the size correction", "known_error": "As it's run here, 20 levels of single donors were 0.15 eV from measured ones on average, or 50% of their mean depth, and mostly too deep. The tests of the method as it's run here weren't blind: the calculation, and our rules for which values count, were refined after results on those cases had been seen, though nothing was fitted to them. With an earlier build of VASP, no larger supercell and the atoms held, a blind test missed our pass mark on 17 donors, whose depths were 0.19 eV from measured ones on average (79% of the mean depth)."}, "values": {"host_band_gap_eV": 1.15, "stable_charges": [1, 0], "transition_levels": [{"charges": "+1/0", "rests_on": "a hydrogen-like model with r²SCAN's band mass", "above_valence_band_eV": 1.15, "below_conduction_band_eV": 0.0, "kind": "shallow donor"}]}}}, "agreement": "The functionals r²SCAN+rVV10, HSE06 and DD-RSH-CAM agree that this defect can turn positive (a donor level), and that it is stable at a charge of +1 and 0. A level counts here however deep it is, and needn't dope the crystal. The one level that can be compared is (+1/0): r²SCAN+rVV10, HSE06 and DD-RSH-CAM make it shallow by the same hydrogen-like model, and differ by 1% of the gap. These results aren't independent: the hybrids start from r²SCAN+rVV10's structures and spins, or from each other's, and try no other charge, and r²SCAN+rVV10 takes HSE06's band edges.", "formation_energy_from_the_elements_in_mid_gap": {"about": "The guest comes from its element at 0 K, and any atom that it replaces returns to its own, so no compound limits their chemical potentials. The Fermi level is in the middle of HSE06's gap, and each method has its own lowest charge there. The elements have r²SCAN's structures and magnetic orders in each method, but for weak moments and moves worth under 0.05 eV, and any change that r²SCAN found in a larger supercell is added in each. Unless it's noted otherwise, the r²SCAN and rev-vdW-DF2 values are VASP's, shifted by our DFT code's difference from it on single points in r²SCAN. The HSE06 value comes from the same code and supercells as its levels, with no dispersion forces. The rev-vdW-DF2 value comes from single points in VASP on r²SCAN's structures and spins, at each charge within 0.5 eV of the lowest in r²SCAN. HSE06's and rev-vdW-DF2's formation energies haven't been checked against measurements.", "r²SCAN+rVV10": {"program": "VASP, shifted towards our DFT code", "charge": 1, "energy_eV": 0.68}, "HSE06": {"program": "our DFT code", "charge": 1, "energy_eV": 0.57, "by_charge_with_fermi_level_at_valence_band_top_eV": {"+1": 0.05}}, "rev-vdW-DF2": {"program": "VASP, shifted towards our DFT code", "charge": 1, "energy_eV": 0.29}, "agreement": {"on_the_sign": "they agree", "spread_eV": 0.39, "spread_as_percent_of_the_mean_size": 76}}, "explaining_quantities": {"about": "These are for the first supercell, and the charges that came out stable, except those whose energy is only an estimate. Each functional relaxes from the last one's structure, and stops once it's predicted to gain under 8 meV more (16 in r²SCAN, after its first step), so distances may be a few hundredths of an Å off its own minimum, or still the last one's. One k-point can split bonds that should be equal, by as much as 6% for a soft centre in a narrow gap, and so a splitting of that size doesn't show a real distortion. A guest's move off its site may be false too. Orbitals are Kohn–Sham ones at the supercell's one k-point, which misses the band edges, and count from that functional's own valence-band top with no correction for the cell's charge, so they aren't transition levels. The nearest atoms needn't all be bonded.", "host_band_edges_on_r²SCAN+rVV10's_structure_with_the_mean_potentials_aligned": {"r²SCAN+rVV10": {"valence_band_top_eV": 0.0, "conduction_band_bottom_eV": 0.74}, "HSE06": {"valence_band_top_eV": -0.17, "conduction_band_bottom_eV": 0.87}}, "host_static_permittivity_in_r²SCAN_principal_values": [13.6, 13.6, 13.6], "r²SCAN+rVV10": {"moments_and_shares": "within VASP's atomic spheres", "nearest_atoms_of_the_replaced_atom_Å": {"As": [2.62, 2.62, 2.62, 2.63]}, "by_charge": {"+1": {"no_atom_moved_in_this_functional": true, "nearest_atoms_Å": {"As": [2.4, 2.4, 2.4, 2.41]}, "guest_off_its_site_Å": 0.01, "largest_move_of_a_host_atom_Å": 0.24, "the_cell's_moment_μB": 0, "highest_filled_orbital": {"eV": -0.5, "percent_on_the_guest": 0}, "lowest_empty_orbital": {"eV": 1.76, "percent_on_the_guest": 14}}}}, "HSE06": {"moments_and_shares": "Hirshfeld's and Voronoi's, in our DFT code", "nearest_atoms_of_the_replaced_atom_Å": {"As": [2.62, 2.62, 2.62, 2.63]}, "by_charge": {"+1": {"nearest_atoms_Å": {"As": [2.4, 2.41, 2.41, 2.41]}, "guest_off_its_site_Å": 0.01, "largest_move_of_a_host_atom_Å": 0.23, "the_cell's_moment_μB": 0, "highest_filled_orbital": {"eV": -0.55, "percent_on_the_guest": 0}, "lowest_empty_orbital": {"eV": 2.14, "percent_on_the_guest": 9}}}}, "DD-RSH-CAM": {"moments_and_shares": "Hirshfeld's and Voronoi's, in our DFT code", "nearest_atoms_of_the_replaced_atom_Å": {"As": [2.62, 2.62, 2.62, 2.63]}, "by_charge": {"+1": {"no_atom_moved_in_this_functional": true, "nearest_atoms_Å": {"As": [2.4, 2.4, 2.4, 2.41]}, "guest_off_its_site_Å": 0.01, "largest_move_of_a_host_atom_Å": 0.24, "the_cell's_moment_μB": 0, "highest_filled_orbital": {"eV": -0.54, "percent_on_the_guest": 0}, "lowest_empty_orbital": {"eV": 2.19, "percent_on_the_guest": 9}}}}}, "structure": {"host": {"relaxed_in": "r²SCAN+rVV10", "relaxed_by": "our DFT code", "cell": {"a": 5.973}, "sites": [["In", "3c", 0, 0.5, 0.5], ["Al", "1a", 0, 0, 0], ["As", "4e", 0.2392, 0.2392, 0.2392]], "starting_structure": "an ordered model of a disordered alloy, made by putting other elements into a structure from the Materials Project or the Crystallography Open Database and relaxing it with the learned potential PET-OMat"}, "defect_in_r²SCAN+rVV10": {"supercell_vectors_Å": [[-5.973, -5.973, 5.973], [-5.973, 5.973, 5.973], [-5.973, 0.0, -11.945]], "the_16_nearest_atoms_from_the_guest_by_charge_Å": {"+1": [["As", -1.32, -1.41, 1.42], ["As", -1.33, 1.41, -1.41], ["As", 1.33, 1.41, 1.41], ["As", 1.33, -1.42, -1.42], ["Al", -0.05, -2.93, -2.92], ["Al", 0.04, 2.92, -2.94], ["Al", 0.05, -2.93, 2.93], ["Al", -0.03, 2.92, 2.94], ["In", -2.96, -2.94, -0.04], ["In", -2.97, 2.94, 0.04], ["In", 2.97, -2.94, 0.04], ["In", 2.98, 2.94, -0.04], ["In", 2.98, -0.05, 2.95], ["In", -2.99, -0.05, -2.95], ["In", -2.97, 0.03, 2.97], ["In", 2.97, 0.03, -2.97]]}}}, "notes": {"on all the methods": ["Charges from +1 to −1 were calculated, in a supercell of 48 atoms whose images lie 10.3 Å apart. There, at one mean-value k-point, away from Γ, VASP relaxed 17 defect structures with PBEsol, and then, with r²SCAN+rVV10, the best at each charge that the defect held. A relaxation stops, often at its first step in the second functional, once it is predicted to gain under 4 meV more in the first or 8 meV in the second (16 after its first step), and that gain is counted. One that runs out of steps may have up to 50 meV left. The size correction (after Kumagai and Oba) uses a static permittivity of 13.6. Of the structures in PBEsol, 4 began from random distortions, at a charge of +1. Where PBEsol left other forms near the best there, the lowest few were relaxed in r²SCAN+rVV10 too. Last, one in PBEsol began from the best structure of a nearby charge. That stage found no clearly lower state that is counted.", "Only the nearest neighbours are listed, so longer bonds may be left out.", "Every value leaves out spin–orbit coupling, which in r²SCAN+rVV10 narrows the host's gap by 0.10 eV (14%).", "The host was relaxed with its symmetry kept. On a coarser k-mesh that both codes took, VASP's gap with the supercell's PAW files differs from our DFT code's in HSE06 by −0.013 eV (−1.3%), and in DD-RSH-CAM by −0.074 eV (−6.4%). The conduction-band bottom is set by our DFT code's gap, so depths below it from VASP's cells would change by as much against VASP's own.", "DD-RSH-CAM's share of exact exchange comes from the electronic permittivity in r²SCAN, and wasn't made self-consistent. Fitted to the screening in the random-phase approximation on r²SCAN's bands, its inverse range is 1.17 Å⁻¹.", "The search can still miss a lower structure. In 91 settled defects of a random sample, twelve further random starting structures at each charge that they held lowered the least energy at some Fermi level by over 0.1 eV in 11, in r²SCAN's first supercell. The median of those falls was 0.4 eV (17% of the gap), and the largest 1.9 eV. Counting unstable charges too, 27 of 424 states fell by over 0.1 eV. This record's values include no such further random structures.", "To scale any error here, 0.1 eV is 9.6% of this crystal's gap in HSE06. The tests and other runs of ours that the methods' notes cite mostly used earlier builds of the programs."], "on r²SCAN+rVV10": ["Aligned by the mean electrostatic potential, HSE06's valence-band top lies 0.17 eV below r²SCAN+rVV10's, and its conduction-band bottom 0.13 eV above r²SCAN+rVV10's, whose gap is 0.74 eV with the supercell's settings. Unless it is said below, a deep level stays put while those edges move, so its depth changes by that edge's shift.", "With r²SCAN+rVV10, VASP also relaxed the states that are stable or nearly so in a larger supercell, of 96 atoms whose images lie 14.6 Å apart, and corrected them likewise. That changed their energies by +0.04 eV at +1. In that cell they and the perfect crystal were last relaxed with four k-points in place of one, which by itself changed their energies by up to 0.01 eV. The results include those changes, while the structures are the first cell's. Any other charge takes the change of the nearest one that was repeated. Counting from the valence-band top, the first cell alone gave (+1/0) shallow, under 0.01 eV from the conduction-band bottom by a hydrogen-like model.", "The level (+1/0) is shallow: no deeper state of its electron was found by a search that began in PBEsol, and a hydrogen-like model with a calculated band mass of 0.076 free-electron masses binds it by under 0.01 eV.", "At a charge of +1, it has 4 As at 2.40 Å, where In had 4 As at 2.63 Å.", "These energies put the crystal 8 meV per atom above its competing phases of other formulas, which is within the functional's error, so it is taken as level with them, which narrows the chemical potentials' range or fixes them.", "With the Fermi level at the valence-band top, the formation energy is 3.27 eV at a charge of −1. By these runs that charge is never stable, and in a larger cell the defect may not keep it.", "With the Fermi level less than 0.34 eV above the valence-band top its energy is below zero, so it would form until it had pushed the Fermi level back.", "The chemical potentials rest on energies at 0 K in r²SCAN+rVV10, by our DFT code, of the elements, the host and any competing phases, each relaxed within its symmetry and searched for lower magnetic states in small cells. Those phases were picked from lists of known and predicted crystals by earlier calculations and learned potentials' estimates, so one may have been missed. Unmeasured cells that seem to be only the host with a little of the guest weren't counted.", "The formation energy depends only on the difference between the two chemical potentials, and other pairs may give the same.", "The potentials depend on a compound of which our lists have no measured structure. If it isn't really so stable, the defect would usually cost less."], "on HSE06": ["Our DFT code then relaxed the perfect cell and three of the defect's structures in HSE06, on the same lattice but without dispersion forces. The perfect cell's atoms hardly moved. The valence-band top and the gap of 1.04 eV are HSE06's by our DFT code for the crystal's own cell, whose atoms were relaxed likewise, but on a k-mesh and with its symmetry kept. That hardly changed the gap.", "At each structure's end our DFT code searched for a lower electronic state, with the net spin free. The atoms were held in that search, so it can miss a state that is lower only once they have moved. For the states that count it found none more than 0.03 eV lower.", "With r²SCAN+rVV10, VASP also relaxed the states that are stable or nearly so in a larger supercell, of 96 atoms whose images lie 14.6 Å apart, and corrected them likewise. That changed their energies by +0.04 eV at +1. In that cell they and the perfect crystal were last relaxed with four k-points in place of one, which by itself changed their energies by up to 0.01 eV. HSE06 wasn't run in that cell, and its energies at those charges are given the same changes. Any other charge takes the change of the nearest one that was repeated.", "As the Fermi level rises through the gap, the defect's charge goes from +1 to 0. (+1/0) is shallow: no deeper state of its electron was found, and a hydrogen-like model with a calculated band mass of 0.076 free-electron masses binds it by under 0.01 eV. No negative state was found to be stable in the gap.", "Counting from the valence-band top, the study from r²SCAN+rVV10's energies, in the same gap, has (+1/0) shallow, under 0.01 eV from the conduction-band bottom by a hydrogen-like model.", "At a charge of +1, it has 4 As at 2.41 Å, where In had 4 As at 2.63 Å.", "The defect's own relaxation in HSE06 gained 0.00 eV at +1, 0.01 eV at 0 and 0.01 eV at −1.", "A shallow level's depth isn't the hybrid's own, since the model takes the mass and permittivity that the study in r²SCAN used."], "on DD-RSH-CAM": ["Our DFT code then relaxed the perfect cell and three of the defect's structures in DD-RSH-CAM, on the same lattice but without dispersion forces. The perfect cell's atoms hardly moved. The valence-band top and the gap of 1.15 eV are DD-RSH-CAM's by our DFT code for the crystal's own cell, whose atoms were relaxed likewise, but on a k-mesh and with its symmetry kept. That hardly changed the gap. DD-RSH-CAM's share of exact exchange falls from 100% at short range to 9% at long range, which is the inverse of the crystal's electronic permittivity, and is half way between at 0.4 Å.", "At each structure's end our DFT code searched for a lower electronic state, with the net spin free. The atoms were held in that search, so it can miss a state that is lower only once they have moved. For the states that count it found none more than 0.03 eV lower.", "With r²SCAN+rVV10, VASP also relaxed the states that are stable or nearly so in a larger supercell, of 96 atoms whose images lie 14.6 Å apart, and corrected them likewise. That changed their energies by +0.04 eV at +1. In that cell they and the perfect crystal were last relaxed with four k-points in place of one, which by itself changed their energies by up to 0.01 eV. DD-RSH-CAM wasn't run in that cell, and its energies at those charges are given the same changes. Any other charge takes the change of the nearest one that was repeated.", "As the Fermi level rises through the gap, the defect's charge goes from +1 to 0. (+1/0) is shallow: no deeper state of its electron was found, and a hydrogen-like model with a calculated band mass of 0.076 free-electron masses binds it by under 0.01 eV. No negative state was found to be stable in the gap.", "Counting from the valence-band top, the study from r²SCAN+rVV10's energies, in HSE06's gap of 1.0 eV, has (+1/0) shallow, under 0.01 eV from the conduction-band bottom by a hydrogen-like model.", "At a charge of +1, it has 4 As at 2.40 Å, where In had 4 As at 2.63 Å.", "The defect's own relaxation in DD-RSH-CAM gained 0.00 eV at +1, 0.01 eV at 0 and 0.01 eV at −1.", "A shallow level's depth isn't the hybrid's own, since the model takes the mass and permittivity that the study in r²SCAN used."]}, "run_times": ["HSE06 single point, with a search for lower states, in our DFT code (48 atoms): 138 s on 8 vCPUs (AMD EPYC).", "HSE06 relaxation, with a search for lower states, in our DFT code, 4 runs (48 atoms): 60 to 1,256 s each on 8 vCPUs (AMD EPYC, Intel Xeon).", "HSE06 band edges of the host in our DFT code (8 atoms): 7 s on 16 vCPUs (AMD EPYC).", "HSE06 relaxation of the host's own cell in our DFT code (8 atoms): 22 s on 8 vCPUs (Intel Xeon).", "HSE06 band edges of the host in our DFT code (8 atoms): 18 s on 8 vCPUs (AMD EPYC).", "DD-RSH-CAM single point, with a search for lower states, in our DFT code (48 atoms): 179 s on 8 vCPUs (AMD EPYC).", "DD-RSH-CAM relaxation, with a search for lower states, in our DFT code, 4 runs (48 atoms): 82 to 615 s each on 8 vCPUs (AMD EPYC).", "DD-RSH-CAM band edges of the host in our DFT code (8 atoms): 8 s on 16 vCPUs (AMD EPYC).", "DD-RSH-CAM relaxation of the host's own cell in our DFT code (8 atoms): 57 s on 8 vCPUs (Intel Xeon).", "DD-RSH-CAM band edges of the host in our DFT code (8 atoms): 63 s on 8 vCPUs (Intel Xeon).", "HSE06 single point of a reference in our DFT code, 2 runs (1 to 2 atoms): 7 to 15 s each on 8 vCPUs (AMD EPYC).", "r²SCAN+rVV10 single point, with a search for lower states, in our DFT code, 2 runs (48 atoms): 31 to 39 s each on 8 vCPUs (AMD EPYC).", "r²SCAN+rVV10 single point of a reference in our DFT code, 2 runs (1 to 2 atoms): 3 s each on 8 vCPUs (AMD EPYC)."]}